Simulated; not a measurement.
{"subject": "Diffusion of one Ru adatom on W(110) with Zn in a quarter of its top layer", "series": ["Adatoms on W(110) with Zn in a quarter of its top layer, in which the adatom changes", "Ru adatoms on W(110), with a solute in a quarter of its top layer, in which the solute changes"], "substrate": "The cell has W₆₀Zn₄ and one adatom, in 10.95 × 10.95 Å at 109°, and is 22.2 Å high. It was cut from the bcc crystal (a = 3.162 Å in r²SCAN+rVV10), with close-packed rows along x, and its lowest 32 atoms are held. The added element's arrangement is a chosen model, p(2×2), and wasn't compared with others, such as mixed, clustered or misfitted ones. The clean slab was relaxed in each semilocal method, also from one random shake, which found nothing lower by over 0.02 eV. No other reconstruction was tried, whatever the real face does.", "method": {"r²SCAN+rVV10": "Plane-wave PAW in the DFT code, with a cutoff of 450 eV (the middle of a smooth one), 3 × 3 k-points centred on Γ, Gaussian smearing of 0.15 eV extrapolated to zero, and a dipole correction. Spin is collinear, with a free moment. Each site and saddle is converged to 0.03 eV/Å on DFT's own forces, and each saddle's DFT curvature along its path is negative or nearly zero, unless a doubt says otherwise. Forces had an SCF tolerance of 1e-6 eV an atom, which is looser than the default. Each energy had the default, and the program's search for lower electronic states.", "PBEsol": "Converged in the same way at its own lattice constant (-0.2%), with a cutoff of 420 eV. Its points began at r²SCAN+rVV10's, and it had no search of its own for other sites or paths.", "RPBE": "Converged in the same way at its own lattice constant (+1.1%), with a cutoff of 420 eV. Its points began at r²SCAN+rVV10's, and it had no search of its own for other sites or paths.", "search": "The learned potential PET-MAD-S v1.6.0 and then PET-OMAD-S v1.0.0, corrected to this case's 19 r²SCAN+rVV10 points, proposed the structures. From 14 unlike places it found 2 sites and traced 4 paths between sites, and 3 exchanges with one surface atom, of which DFT followed the lowest if it came within about 0.6 eV of the hops. Every energy here is DFT's, but which sites a saddle joins, and the stability of each point in other directions, rest on that corrected potential. An exchange that DFT didn't follow can still end far below the adatom's lowest site.", "left_out": "The energies have no zero-point or thermal part, and no spin–orbit coupling. The cell is neutral, and the surface has no defects but those named."}, "known_errors": ["No measurement on a strained, capped, alloyed or partly covered metal was compared. Against 87 measured barriers on flat faces, mostly of metals, r²SCAN+rVV10's median error is 26% (0.08 eV), more often too high than too low, which misses our mark of 20%. Between cases that share an adatom or a substrate and differ by over 0.1 eV, it has the right order in 169 of 186 pairs, with a mean error of 47% of the mean difference. The measurements have errors too, and those of different laboratories sometimes differ severalfold. On the 67 that all three have, the median errors are 25% in r²SCAN+rVV10, 26% in PBEsol and 19% in RPBE.", "Against 26 measured adsorption energies of metal atoms, nearly all on metals, r²SCAN+rVV10's median error is 26% (0.53 eV; always guessing the measured median gives 15%), and it binds too strongly in 21. That misses our mark of 10%.", "A harder search from other starts, begun on another potential, was made for 24 random cases of this sort. It changed none of 31 barriers by over 0.03 eV, and 2 more had a value in only one of the searches. Rearranged structures are only met by chance, and it met one over 0.1 eV below the usual search's lowest in 1 of those cases. In one its lowest site was 1.6 eV (20%) higher.", "In 15 random cases on flat metals, two more layers with a finer k-mesh and more vacuum changed barriers by a mean of 0.01 eV (2% of their mean size) and at most 0.03 eV, and adsorption energies by a mean of 0.04 eV (1% or less of their mean size) and at most 0.14 eV. In 1 case the larger cell gave no barrier. In one more the two cells' lowest sites were unlike structures, 2.8 eV apart.", "In 11 random cases on flat metals, a wider cell changed barriers by a mean of 0.01 eV (3% of their mean size) and at most 0.07 eV, and adsorption energies by a mean of 0.04 eV (1% of their mean size) and at most 0.11 eV. In one more the two cells' lowest sites were unlike structures, 1.1 eV apart."], "meanings": "An adsorption energy is from the clean slab and the free atom, and is negative where the atom binds. A barrier for hopping is the highest saddle on the lowest route that was found from the adatom's lowest site to a copy of it, less that site's energy. A structure counts as rearranged, and not as a site, if an atom of the slab has left its place, or if the adatom lies over 2 Å below where it would touch the slab from above (by covalent radii).", "energies_eV": {"barrier for hopping, in the easiest direction": {"r²SCAN+rVV10": 1.497, "PBEsol": 1.491, "RPBE": 1.507}, "adsorption energy": {"r²SCAN+rVV10": -6.503, "PBEsol": -7.454, "RPBE": -6.056}}, "agreement_between_methods": ["The barrier for hopping spans 0.016 eV among these 3 methods, or 1% of their mean size.", "The adsorption energy spans 1.398 eV among these 3 methods, or 21% of their mean size.", "They agree on the sign of each energy that more than one of them gives."], "rates_per_second": {"about": "At 25, 100, 250 and 400 °C, for crossing one copy of that saddle from the site that its barrier counts from, by transition-state theory with no tunnelling or recrossing. Every method takes r²SCAN+rVV10's prefactors, which treat the adatom alone, on a held slab, as a quantum harmonic oscillator. The prefactors haven't been checked against measurements, and an error of 0.1 eV in a barrier changes a rate 49-fold at 25 °C and 5.6-fold at 400 °C.", "hopping, in the easiest direction": {"prefactor": "2.3e12, 2.3e12, 2.2e12, 2.2e12 (from vibrations of 2.3, 3.8 and 7.2 THz at the site, and 4.6 and 6.2 THz across the saddle)", "r²SCAN+rVV10": "1.1e-13, 1.4e-8, 8.5e-3, 1.4e1", "PBEsol": "1.4e-13, 1.6e-8, 9.7e-3, 1.5e1", "RPBE": "7.6e-14, 1.0e-8, 6.8e-3, 1.2e1", "fastest_over_slowest": "1.9, 1.6, 1.4, 1.3"}}, "routes_in_r²SCAN+rVV10": {"barrier for hopping, in the easiest direction": "Routes of this height span the whole plane. On the corrected potential one of them has 2 moves, of 3.0 and 2.5 Å, and advances by (-1.8, 5.2) Å."}, "sites_and_saddles_in_r²SCAN+rVV10": {"lowest site": {"place": "0.3 Å from a long bridge (the lattice's own site)", "nearest_neighbours_A": "2 W at 2.41, 1 W at 2.61", "height_over_the_clean_slab's_outermost_atom_A": 1.51, "most_displaced_atom_of_the_slab": "Zn, by 0.13 Å", "adatom's_Bader_charge_e": -0.65, "adatom's_Hirshfeld_moment_muB": 0.0, "change_in_the_work_function_eV": -0.34, "atoms_around_the_adatom_A": "Ru 0.00 0.00 0.00; W -0.69 -1.51 -1.74; W 1.19 1.15 -1.74; W -1.60 1.13 -1.72; Zn 2.07 -1.46 -1.38; W 0.29 -0.20 -3.89; Zn 0.27 3.75 -1.53; Zn -3.44 -1.51 -1.53"}, "saddle of the hop": {"energy_over_the_lowest_site_eV": 1.497, "place": "a short bridge", "nearest_neighbours_A": "1 W at 2.25", "height_over_the_clean_slab's_outermost_atom_A": 1.52, "most_displaced_atom_of_the_slab": "Zn, by 0.38 Å", "adatom's_Bader_charge_e": -0.45, "adatom's_Hirshfeld_moment_muB": 0.81, "cell's_moment_muB": 0.94, "change_in_the_work_function_eV": -0.28, "adatom's_rough_share_of_the_motion_along_the_path": 0.86, "atoms_around_the_adatom_A": "Ru 0.00 0.00 0.00; W -1.44 0.08 -1.73; Zn 1.64 0.10 -1.72; W -0.52 -2.47 -1.74; W 0.41 2.54 -1.71; W 2.22 -2.53 -1.77; W -2.35 2.68 -1.78; W 0.38 -1.20 -3.90; W -0.47 1.37 -3.91"}, "other site 1": {"energy_over_the_lowest_site_eV": 0.339, "place": "a long bridge (the lattice's own site)", "nearest_neighbours_A": "1 W at 2.39, 1 Zn at 2.44, 2 W at 2.59", "height_over_the_clean_slab's_outermost_atom_A": 1.35, "most_displaced_atom_of_the_slab": "Zn, by 0.38 Å", "adatom's_Bader_charge_e": -0.63, "adatom's_Hirshfeld_moment_muB": 0.0, "change_in_the_work_function_eV": -0.27, "atoms_around_the_adatom_A": "Ru 0.00 0.00 0.00; W 1.02 1.45 -1.60; Zn -1.15 -1.62 -1.42; W 1.65 -1.26 -1.55; W -1.74 1.13 -1.55; W -0.01 -0.01 -3.74"}}, "clean_surface": {"work_function_eV": {"r²SCAN+rVV10": 4.83, "PBEsol": 4.78, "RPBE": 4.55}, "top_layer's_d_band_centre_from_the_Fermi_level_eV": {"r²SCAN+rVV10": {"W": 0.06, "Zn": -6.69}}}, "free_atom": {"moment_muB": {"r²SCAN+rVV10": 4.0, "PBEsol": 4.0, "RPBE": 4.0}}, "run_times": ["r²SCAN+rVV10 relaxation of a bulk metal in the DFT code (1 atoms): 9 s on 8 vCPUs (AMD EPYC).", "r²SCAN+rVV10 relaxation of a clean slab (64 atoms): 457 s on 16 vCPUs (AMD EPYC).", "search for sites and paths on the learned potential PET-MAD-S v1.6.0 (65 atoms): 344 s on 8 vCPUs (AMD EPYC).", "r²SCAN+rVV10 single points that steer the search in the DFT code, 7 runs (65 atoms): 236 to 534 s each on 16 vCPUs (AMD EPYC, AMD EPYC 9755, AMD EPYC 9R45, Intel Xeon).", "search for sites and paths on the learned potential PET-OMAD-S v1.0.0, corrected to the DFT points so far, 2 runs (65 atoms): 313 to 320 s each on 8 vCPUs (AMD EPYC).", "r²SCAN+rVV10 points that settle a minimum, and its search for lower states, in the DFT code, 2 runs (65 atoms): 594 to 773 s each on 16 vCPUs (AMD EPYC, Intel Xeon).", "r²SCAN+rVV10 points that settle a saddle, and its search for lower states, in the DFT code (65 atoms): 782 s on 16 vCPUs (Intel Xeon).", "r²SCAN+rVV10 single point of a clean slab, with the search for lower states, in the DFT code (64 atoms): 412 s on 16 vCPUs (AMD EPYC).", "r²SCAN+rVV10 states of a free atom in the DFT code (1 atoms): 40 s on 8 vCPUs (AMD EPYC).", "r²SCAN+rVV10 single points for the adatom's vibrations in the DFT code, 2 runs (65 atoms): 433 to 797 s each on 16 vCPUs (AMD EPYC, AMD EPYC 9755).", "PBEsol relaxation of a bulk metal in the DFT code (1 atoms): 8 s on 8 vCPUs (AMD EPYC).", "PBEsol relaxation of a clean slab, 2 runs (64 atoms): 33 to 266 s each on 16 vCPUs (AMD EPYC).", "PBEsol single point of a clean slab, with the search for lower states, in the DFT code (64 atoms): 463 s on 16 vCPUs (Intel Xeon).", "PBEsol states of a free atom in the DFT code (1 atoms): 14 s on 8 vCPUs (AMD EPYC).", "PBEsol points that settle a minimum, and its search for lower states, in the DFT code (65 atoms): 491 s on 16 vCPUs (Intel Xeon).", "PBEsol points that settle a saddle, and its search for lower states, in the DFT code (65 atoms): 1,278 s on 16 vCPUs (Intel Xeon).", "RPBE relaxation of a bulk metal in the DFT code (1 atoms): 7 s on 8 vCPUs (AMD EPYC).", "RPBE relaxation of a clean slab, 2 runs (64 atoms): 71 to 287 s each on 16 vCPUs (Intel Xeon).", "RPBE single point of a clean slab, with the search for lower states, in the DFT code (64 atoms): 691 s on 16 vCPUs (Intel Xeon).", "RPBE states of a free atom in the DFT code (1 atoms): 16 s on 8 vCPUs (AMD EPYC).", "RPBE points that settle a minimum, and its search for lower states, in the DFT code (65 atoms): 408 s on 16 vCPUs (Intel Xeon).", "RPBE points that settle a saddle, and its search for lower states, in the DFT code (65 atoms): 1,194 s on 16 vCPUs (Intel Xeon)."]}